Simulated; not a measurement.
{"formula": "MgPd2Ga4", "space_group": "P4_2/mnm", "property": "optical response and colour of a metal", "method": {"name": "r²SCAN", "program": "dft", "known_error": "In our tests on 21 metals, its reflectance near 633 nm missed the measured one by 4 percentage points in the median, but by 19 to 28 in copper, TiN and AuAl₂, and in an earlier test by 38 in VN."}, "notes": ["The spectrum is that of independent particles, without local fields or spin–orbit coupling. The free electrons' damping isn't calculated, but taken as 0.1 eV. The transitions between bands are smeared by 0.1 eV, and their lifetimes, which would smooth peaks and dips, are left out.", "A reflectance is a flat surface's at normal incidence, and the colour is that of its mirror reflection in daylight. They and ε are means over polarisations. The film is free-standing and has that mean ε, and the sunlight is AM1.5G. The sphere is far smaller than the wavelength, and a value for a range is a mean over photon energy.", "The lowest plasmon is taken as the first energy at which ε₁ rises through zero with an ε₂ under 2, or under 5 if that zero is sharp. The strongest peak of energy loss can lie far higher. Over 8 eV ε₁ often grazes zero, so the plasmon can be many eV wide, and another zero could have counted. Its energy hasn't been tested against measurement."], "structure": {"cell": {"a": 8.72, "c": 3.088}, "sites": [["Mg", "2a", 0, 0, 0], ["Pd", "4f", 0.3076, 0.3076, 0], ["Ga", "8i", 0.1901, 0.5699, 0]], "relaxed_in": "r²SCAN", "starting_structure": "a calculated one from the Alexandria database"}, "values": {"unscreened_plasma_energy_of_free_electrons_eV": 4.89, "least_unscreened_plasma_energy_over_polarisations_eV": 4.81, "polarisation_of_plasmon_and_onset": "none, as they are those of the mean ε", "lowest_plasmon_eV": 14.13, "interband_onset_eV": null, "reflectance_percent": {"450 nm": 66, "550 nm": 68, "633 nm": 67, "650 nm": 66}, "permittivity_at_633_nm": {"ε1": -8.5, "ε2": 36}, "interband_ε2": {"0.5 eV": 66, "0.75 eV": 50, "1 eV": 41, "1.25 eV": 35, "1.5 eV": 31, "2 eV": 34, "3 eV": 13, "5 eV": 5.7}, "plasmonic_quality_−ε1/ε2_at_633_nm": 0.24, "colour_CIELAB": {"L*": 86, "a*": 0, "b*": 1, "C*": 1}, "sunlight_absorbed_by_an_opaque_piece_percent": 33, "daylight_through_a_10_nm_film_percent": 14, "width_of_hyperbolic_range_eV": 0.0, "absorption_of_a_small_sphere_in_water_um2_per_um3": {"400 to 700 nm": 12, "700 to 1350 nm": 3.7}, "mean_interband_ε2_from_800_to_2500_nm": 42}, "ground_state": {"method": "r²SCAN", "program": "dft", "energy_above_hull_meV_per_atom": 54, "magnetic_order": "none"}, "notes_on_the_results": {"notes": ["The free electrons' plasma energy is 4.89 eV (4.8 across c and 5.0 along c). The mean ε₁ first rises through zero at 1.56 eV, but with an ε₂ of 32 that is too damped to count as a plasmon. The lowest zero that is sharp, or has little loss, is the plasmon at 14.13 eV.", "The mean ε₂ of the transitions between bands is already over 1 at 0.3 eV, the lowest energy that is looked at, so no onset is given. A clear window, in which it stays under 1 just above the plasmon, is looked for only where the plasmon lies under 5 eV.", "The absorption of a small sphere of it in water has no strong, clear peak between 0.5 and 5 eV, but rises to 93 μm² per μm³ by 5 eV. The sphere's plasmon needs ε₁ near −3.5 and a small ε₂.", "From 1.26 eV to 1.82 eV, ε₁ is negative for one polarisation and positive for another. But to count as hyperbolic it has to be larger in size than ε₂ in both, and no such range is 0.05 eV wide. Within that stretch it comes nearest at 1.60 eV, where ε is 8.3 + 37i across c and −15 + 24i along c."]}, "run_times": {"this_property": ["r²SCAN single point with independent-particle optics (14 atoms, 252 k-points, 63-point k-mesh for the optics, 190 bands, k·p interpolation between the k-points): 3.9 min on 4 vCPUs (Intel Xeon)."]}}